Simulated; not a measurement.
{"formula": "La2YScO6", "space_group": "P2_1/c", "property": "Seebeck coefficient against doping and temperature", "of": {"carriers": "holes"}, "method": {"name": "Boltzmann equation at a constant relaxation time, on r²SCAN's bands with spin–orbit coupling", "program": "The DFT code and BoltzTraP2 26.3.1", "known_error": "In our only tests with gaps over 1 eV in r²SCAN, on three oxides and TiCoSb, whose gaps reach 2.2 eV, it fell short of all 14 measured coefficients, typically by a third. Our checks add no k-points between the lines that a note describes, so a value can occasionally be off by several times what they show, above all where many bands cross near an edge, as in a supercell."}, "notes": ["Each mass is that of one parabolic band with as many holes and the same conductivity or Seebeck coefficient.", "The values without an axis are for grains of all orientations side by side. In so low a symmetry the axes are the conductivity's principal ones, which are found anew at each doping and temperature.", "While one sign of carrier conducts, the coefficient depends on how the relaxation time changes with energy, and not on its length. The second set of values has scattering in proportion to the density of states, which in doped crystals missed measurements by more, nearly always falling short, and sometimes had the wrong sign.", "Doping only moves the Fermi level in the static crystal's bands, which is crude at 10²¹ per cm³. Phonon drag and polarons are left out, and whether the crystal can be so doped or so heated isn't calculated.", "The remaining notes are on the crystal's structure and ground state.", "The gap in r²SCAN is typically 20 to 30% too narrow, by our tests."], "caution": "Some of these results are doubtful; see the notes after them.", "values": {"net_doping_per_cm3": [1e+18, 1e+19, 1e+20, 1e+21], "seebeck_coefficient_microvolt_per_K": {"300 K": [731, 533, 337, 157], "600 K": [814, 616, 418, 223], "900 K": [856, 658, 460, 263]}, "seebeck_coefficient_with_scattering_by_density_of_states_microvolt_per_K": {"300 K": [659, 461, 265, 93], "600 K": [759, 561, 363, 173], "900 K": [813, 615, 417, 222]}, "seebeck_coefficient_by_axis_microvolt_per_K": {"best conducting": {"300 K": [715, 517, 320, 142], "600 K": [822, 623, 425, 231], "900 K": [861, 663, 465, 267]}, "second": {"300 K": [733, 535, 340, 165], "600 K": [801, 603, 405, 211], "900 K": [848, 650, 452, 256]}, "third": {"300 K": [751, 553, 356, 167], "600 K": [820, 622, 423, 227], "900 K": [859, 661, 462, 265]}}, "conductivity_over_relaxation_time_1e18_per_ohm_m_s": {"300 K": [0.0084, 0.084, 0.83, 7.1], "600 K": [0.0054, 0.054, 0.53, 4.9], "900 K": [0.0039, 0.039, 0.39, 3.7]}, "conductivity_over_relaxation_time_by_axis_1e18_per_ohm_m_s": {"best conducting": {"300 K": [0.0098, 0.098, 0.95, 7.6], "600 K": [0.0059, 0.059, 0.59, 5.5], "900 K": [0.0045, 0.045, 0.44, 4.2]}, "second": {"300 K": [0.0089, 0.089, 0.87, 7.5], "600 K": [0.0055, 0.055, 0.55, 4.9], "900 K": [0.0038, 0.038, 0.38, 3.6]}, "third": {"300 K": [0.0066, 0.066, 0.66, 6.1], "600 K": [0.0046, 0.046, 0.46, 4.3], "900 K": [0.0034, 0.034, 0.34, 3.3]}}, "fermi_level_below_the_valence_band_top_eV": {"300 K": [-0.16, -0.1, -0.04, 0.03], "600 K": [-0.38, -0.26, -0.14, -0.02], "900 K": [-0.63, -0.45, -0.27, -0.09]}, "conductivity_mass_in_electron_masses": {"300 K": [3.3, 3.3, 3.4, 4.0], "600 K": [5.2, 5.3, 5.3, 5.7], "900 K": [7.2, 7.2, 7.3, 7.7]}, "seebeck_mass_in_electron_masses": {"300 K": [6.3, 6.3, 6.3, 6.5], "600 K": [6.0, 6.0, 6.0, 5.8], "900 K": [5.5, 5.5, 5.5, 5.4]}, "highest_power_factor_over_relaxation_time_1e10_W_per_m_K2_s": {"300 K": 18, "600 K": 24, "900 K": 25}, "doping_at_that_power_factor_per_cm3": {"300 K": 9e+20, "600 K": 1e+21, "900 K": 1e+21}, "seebeck_coefficient_at_that_power_factor_microvolt_per_K": {"300 K": 165, "600 K": 223, "900 K": 263}, "gap_of_these_bands_eV": 4.72}, "structure": {"cell": {"a": 5.776, "b": 5.957, "c": 10.094, "beta": 124.6}, "sites": [["La", "4e", 0.264, 0.0488, 0.7496], ["Y", "2a", 0, 0, 0], ["Sc", "2d", 0.5, 0, 0.5], ["O", "4e", 0.1428, 0.0466, 0.2583], ["O", "4e", 0.266, 0.6915, 0.06], ["O", "4e", 0.374, 0.2056, 0.0631]], "relaxed_in": "r²SCAN", "starting_structure": "a calculated one from the Alexandria database"}, "ground_state": {"method": "r²SCAN", "program": "dft", "energy_above_hull_meV_per_atom": 21, "magnetic_order": "none"}, "notes_on_the_results": {"notes": ["The bands have a gap of 4.72 eV, against a gap of 4.71 eV without spin–orbit coupling. r²SCAN puts empty f bands too low and filled ones too high, so these results would be unreliable if the narrow f bands of La lay near a band edge, which this calculation doesn't tell.", "Within 0.3 eV of their top, the valence bands have maxima at a point near k = (0.29, 0.13, −0.29) (4 valleys), at Γ (one valley, 0.06 eV lower), at the zone-boundary point k = (0, 0.5, 0) (one valley, 0.07 eV lower), at Γ (one valley, 0.09 eV lower) and further off at other points. Here k is in the reciprocal axes of the conventional cell. Valleys with a barrier of under 15 meV between them count as one. Where two bands cross, the interpolation can make the crossing look like a valley.", "The sums count the calculated bands' states within 1.2 eV of the band edges, with BoltzTraP2's limit on the Fermi function's argument (fd._FD_XMAX) set to 60. For the second set, our script finds the mean squared velocity at each energy in bins of 0.005 meV, on up to eight randomly shifted k-meshes.", "BoltzTraP2 interpolated the bands from 856 k-points that symmetry leaves distinct, and misses further points near the edges by about 1 meV. The crystal's lattice planes lie up to 8.3 Å apart, so each k-point near a band edge was put on a line of 16 across the zone, at right angles to those planes. As a check, the sums were repeated with lines of half as many, and with a Fourier series that is smoother from one line to the next, each time with other random shifts. That changes the given tables of Seebeck coefficients and conductivities by 4% or less, with a coefficient's size taken as at least 86 μV/K and at most 500.", "The highest power factor is sought among the dopings of 10¹⁷ to 10²¹ per cm³ that give the coefficient the carriers' own sign, and leave the Fermi level within 0.5 eV of the gap. At 600 and 900 K it is still rising at one of those limits."]}, "run_times": {"this_property": ["r²SCAN+SOC single point with band energies, 2 runs (20 atoms, 36 k-points): 14 s (bands at 45 k-points) and 73 s (bands at 105 k-points) on 16 vCPUs.", "r²SCAN+SOC single point with band energies, 4 runs (20 atoms, 36 k-points, bands at 186 k-points): 2.6 to 3.7 min each on 16 vCPUs (Intel Xeon), summing to 12 min.", "BoltzTraP2, band interpolation and Boltzmann transport, 3 runs (20 atoms, 36 bands): from 23 s (432 irreducible k-points) to 49 s (856 irreducible k-points) on 4 vCPUs (AMD EPYC), summing to 1.8 min.", "BoltzTraP2, band interpolation and search for valleys (20 atoms, 36 bands, 118 irreducible k-points): 2 s on 4 vCPUs (AMD EPYC).", "Together these used 3.8 vCPU-hours."]}}